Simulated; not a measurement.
{"formula": "CsRbNpF6", "space_group": "P-31c", "property": "refractive index and optical absorption", "method": {"name": "r²SCAN by independent particles, moved to HSE06's gap, without excitons, local fields, phonons or spin–orbit coupling", "program": "dft", "known_error": "We have no test on magnets, and in our tests on 54 other crystals with direct gaps over 1.2 eV, it missed the refractive index measured below the gap by 3% on average."}, "notes": ["Spin–orbit coupling, which is left out, splits a partly filled f shell, and may change the gap and this spectrum markedly.", "The onsets share the error of HSE06's gap. We have no test on such magnets, and in our tests on four magnetic dioxides of actinides HSE06 missed the measured gap by 0.3 eV on average.", "The remaining notes are on the crystal's structure and ground state.", "A partly filled 5f shell has several states in r²SCAN, and a calculation can end in one that is up to 0.1 eV per atom above the lowest, with another gap and another ranking of the magnetic orders.", "The ground state's moments on neptunium are the spins alone, without the orbital moments that spin–orbit coupling brings. The real moments on neptunium, and their order, may be quite different, or they may vanish.", "r²SCAN puts the filled 5f levels of neptunium too high and the empty ones too low, so the real gap may be much wider than r²SCAN's, as it was by 1.5 to 2 eV in our tests of three dioxides.", "r²SCAN can choose the wrong magnetic order, or give one to a crystal that really has none."], "caution": "Some of these results are doubtful; see the notes after them.", "structure": {"cell": {"a": 6.943, "c": 10.726}, "sites": [["Cs", "2b", 0, 0, 0], ["Rb", "2c", "1/3", "2/3", 0.25], ["Np", "2d", "2/3", "1/3", 0.25], ["F", "12i", 0.0675, 0.4063, 0.6404]], "relaxed_in": "r²SCAN", "starting_structure": "a calculated one from the Alexandria database"}, "values": {"refractive_index_at_long_wavelengths": 1.41, "electronic_permittivity": 1.99, "refractive_index_at_589_nm": 1.42, "refractive_index_at_589_nm_by_polarisation": {"across c": 1.42, "along c": 1.41}, "birefringence_at_long_wavelengths": 0.017, "birefringence_at_589_nm": 0.017, "abbe_number": 81, "onset_of_direct_absorption_at_1_per_μm_eV": 7.83, "onset_above_band_gap_eV": 3.64, "onset_of_direct_absorption_at_10_per_μm_eV": 8.07, "direct_absorption_at_589_nm_per_μm": 0, "efficiency_of_an_ideal_solar_cell_0.5_μm_thick_by_direct_absorption_percent": 0.0}, "ground_state": {"method": "r²SCAN", "program": "dft", "energy_above_hull_meV_per_atom": 48, "magnetic_order": "antiferromagnetic"}, "notes_on_the_results": {"notes": ["Every transition is moved up by 2.17 eV, which makes the least direct gap 4.19 eV, as in HSE06. That is also its band gap.", "The transition across r²SCAN's least direct gap is forbidden or nearly so: its Kane energy 2|p|²/m is under 0.01 eV. No transition at that point up to 3.0 eV higher has a mean Kane energy of 1 eV.", "Direct absorption that is under 1 per μm, but can still matter in a thick piece, begins at the least direct gap of 4.19 eV.", "Some polarisation reaches 1 per μm at 7.77 eV, and at 7.91 eV all of them do, a spread of 0.14 eV. By axis, it is first reached at 7.78 eV across c and 7.91 eV along c.", "Up to 11 eV, the mean ε₂, smoothed by 0.1 eV, has peaks of 1.1 at 8.3 eV, 1.3 at 9.2 eV, 1.4 at 9.6 eV and 1.1 at 10.7 eV.", "The shift exceeds the gap that it corrects, so the strength of the absorption near the edge is uncertain. Where that absorption is strong, the index is uncertain too, even at long wavelengths. In a magnet one shift for all transitions is crude, and those within an ion's own shell, which colour many such crystals, are missing. With Np, spin–orbit coupling could lower the edge by anything from almost nothing to about 1.2 eV, and no value from this spectrum is corrected for that. If p, d or f levels of Np form a band edge, spin–orbit coupling mixes them, which can brighten a weak or forbidden transition, though not one that parity forbids, and can shrink the spread between polarisations. r²SCAN misplaces the f levels of Np, so the transitions from or to them are unreliable."]}, "run_times": {"this_property": ["HSE06 single point with band energies, 2 runs (36 atoms, 12 k-points, bands at 6 k-points, spin-polarised): 19 to 20 min each on 32 vCPUs (Intel Xeon).", "PBEsol+U single point, 2 runs (36 atoms, 4 k-points, spin-polarised): 40 s to 1.8 min each on 4 vCPUs (Intel Xeon).", "PBEsol+U search for the lowest filling of the orbitals (36 atoms, 4 k-points, spin-polarised, light settings): 16 min on 4 vCPUs (Intel Xeon).", "r²SCAN single point with independent-particle optics, 2 runs (36 atoms, 54 k-points, spin-polarised): 3.0 min (1 k-point for the optics, 110 empty bands) and 69 min (211 empty bands, k·p interpolation between the k-points) on 16 vCPUs (Intel Xeon).", "Together these used 42 vCPU-hours."]}}